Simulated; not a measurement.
{"formula": "Tl3AsSe3", "space_group": "R3m", "property": "refractive index and optical absorption", "method": {"name": "r²SCAN+rVV10 by independent particles, moved to HSE06's gap, without excitons, local fields, phonons or spin–orbit coupling", "program": "dft", "known_error": "In our tests on 54 crystals with direct gaps over 1.2 eV, it missed the refractive index measured below the gap by 3% on average, while Abbe numbers were about a quarter too high, and absorption near the edge was often only half the measured."}, "notes": ["If p, d or f levels of Tl form a band edge, spin–orbit coupling mixes them, which can brighten a weak or forbidden transition, though not one that parity forbids, and can shrink the spread between polarisations.", "The onsets share the error of HSE06's gap. In our tests on 150 semiconductors to which it gave 1 to 4 eV, HSE06 missed the measured gap by 0.3 eV on average, and was up to about 1 eV too narrow in ionic ones.", "Coordinates of k are in the reciprocal axes of the conventional cell.", "The remaining notes are on the crystal's structure and ground state.", "Without spin–orbit coupling, a narrow gap in r²SCAN+rVV10 of a compound of Sb, Te, Hg or Tl can be too wide as well as too narrow."], "caution": "Some of these results are doubtful; see the notes after them.", "values": {"refractive_index_at_long_wavelengths": 3.25, "electronic_permittivity": 10.6, "refractive_index_at_589_nm": 3.92, "refractive_index_at_589_nm_by_polarisation": {"across c": 3.93, "along c": 3.9}, "birefringence_at_long_wavelengths": 0.195, "birefringence_at_589_nm": 0.027, "abbe_number": null, "onset_of_direct_absorption_at_1_per_μm_eV": 1.3, "onset_above_band_gap_eV": 0.29, "onset_of_direct_absorption_at_10_per_μm_eV": 2.09, "direct_absorption_at_589_nm_per_μm": 10, "efficiency_of_an_ideal_solar_cell_0.5_μm_thick_by_direct_absorption_percent": 26.2}, "measured": ["The measured refractive index is 3.141, for light of 5.26 μm polarised along c (quoted by Durvasula and Murarka, GACIAC HB-84-01, 1984).", "The measured refractive index is 3.321, for light of 5.26 μm polarised in the basal plane (quoted by Durvasula and Murarka, GACIAC HB-84-01, 1984).", "An index that is measured with visible or near-infrared light lies above its long-wavelength limit, and the more so the nearer the light is to the gap.", "Measured: refractive index 3.15 (single crystal, at 3390 nm, light polarised perpendicular to [100]).", "Measured: refractive index 3.331 (at 11000 nm, in the basal plane).", "Measured: refractive index 3.152 (at 11000 nm, along c).", "Measured: refractive index 3.336 (at 9917 nm, in the basal plane, 300 K)."], "structure": {"cell": {"a": 9.901, "c": 7.114}, "sites": [["Tl", "9b", 0.1287, 0.8713, 0], ["As", "3a", 0, 0, 0.5905], ["Se", "9b", 0.1257, 0.8743, 0.4427]], "relaxed_in": "r²SCAN+rVV10", "starting_structure": "a calculated one from the Materials Project"}, "ground_state": {"method": "r²SCAN+rVV10", "program": "dft", "energy_above_hull_meV_per_atom": 0, "magnetic_order": "none"}, "notes_on_the_results": {"notes": ["Every transition is moved up by 0.27 eV, which makes the least direct gap 1.02 eV, as in HSE06. That is also its band gap.", "The transition across r²SCAN+rVV10's least direct gap, at the zone-boundary point k = (0, 1, 0.5), is weak: its Kane energy 2|p|²/m is 0.61 eV, as a mean over polarisations (0.91 across c and 0.00 along c). That is summed over the 2 transitions within about 0.03 eV of the lowest. The first transition at that point whose mean Kane energy is 1 eV or more lies 1.20 eV higher.", "Some polarisation reaches 1 per μm at 1.21 eV, and at 1.44 eV all of them do, a spread of 0.24 eV. By axis, it is first reached at 1.21 eV across c and 1.44 eV along c.", "Up to 8 eV, the mean ε₂, smoothed, has a peak of 16 at 3.5 eV.", "Light of 589 nm lies above the direct gap, so the index there is the real part of a complex one, which we haven't tested and which can change fast with the wavelength. The mean index rises by 0.2337 from 656 to 486 nm, for an Abbe number of 12.5, which doesn't count, since the crystal absorbs at or near those wavelengths.", "Sunlight (AM1.5G) offers 47.3 mA/cm² above the band gap of 1.02 eV, of which a film 500 nm thick on a mirror, with no reflection at its front, absorbs 39.5. With only the radiative loss of a perfect absorber with that gap, a film's efficiency would be 26.2%.", "Spin–orbit coupling, which is left out, narrows the least direct gap by 0.10 eV, and may move the onsets by as much."]}, "run_times": {"this_property": ["HSE06 single point with band energies (7 atoms, 100 k-points, bands at 2 k-points): 41 s on 16 vCPUs (AMD EPYC).", "r²SCAN+rVV10 single point with independent-particle optics, 2 runs (7 atoms, 180 k-points): 19 s (1 k-point for the optics, 12 empty bands) and 7.5 min (37 empty bands) on 4 vCPUs (AMD EPYC).", "Together these used 42 vCPU-minutes."]}}